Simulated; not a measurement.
{"formula": "CuPtTaO6", "space_group": "P4_2nm", "property": "magnetocrystalline anisotropy and orbital moments", "method": {"name": "r²SCAN with spin–orbit coupling, by second variation with a local stand-in for r²SCAN's exchange–correlation kernel in the spins' response", "program": "dft", "known_error": "On 20 ferromagnetic metals in our tests, given their measured structures and orders, it had the measured easy direction for 15 and the anisotropy constant within a factor of two for 10, but another order can reverse its sign."}, "notes": ["These values belong to the calculated collinear order, which may well not be the real one, and another order would have others.", "The finest k-mesh has 1,728 points, with 114 empty bands and a smearing of 0.1 eV.", "An element's sites are numbered as they come in the structure.", "The remaining notes are on the crystal's structure and ground state.", "r²SCAN+U can choose the wrong magnetic order, or give one to a crystal that really has none."], "caution": "The crystal's structure or ground state is in some doubt; see the notes after the results.", "structure": {"cell": {"a": 4.609, "c": 9.248}, "sites": [["Cu", "2a", 0, 0, 0], ["Pt", "2a", 0, 0, 0.3352], ["Ta", "2a", 0, 0, 0.6684], ["O", "4c", 0.1966, 0.1966, 0.5039], ["O", "4c", 0.1955, 0.1955, 0.172], ["O", "4c", 0.2009, 0.2009, 0.8273]], "relaxed_in": "r²SCAN+U (U = 3 eV on Cu)", "starting_structure": "a calculated one from the Alexandria database"}, "values": {"anisotropy_constant_MJ_per_m3": null}, "ground_state": {"method": "r²SCAN+U", "program": "dft", "energy_above_hull_meV_per_atom": 81, "magnetic_order": "ferromagnetic", "kind_of_order_is_decided_in_this_method": false}, "notes_on_the_results": {"notes": ["None of the figures below is given as a value, since it is an oxide or a halide that comes out as a metal, which is often false and then spoils the anisotropy.", "Spin–orbit coupling is added to the collinear state by second variation. In r²SCAN the spin moments within atomic spheres are Cu 0.93, Pt 0.15, O1 0.12, O2 0.15, O3 0.16 μB. This calculation leaves out the U, so its moments and gap differ from the ground state's. The net spin moment gives μ₀M = 0.24 T.", "The easy axis comes out as c. Spins at right angles to it, along a, cost 0.41 meV per magnetic atom more, so K = 0.67 MJ/m³, to within about 0.28 from the k-points and their smearing.", "Orbital moments within atomic spheres, in second variation, with the spins along c and then along a, and positive where parallel to the atom's spin: Cu 0.048 and 0.048; Pt 0.049 and 0.031; O1 0.005 and 0.003; O2 0.002 and 0.003; O3 0.006 and 0.009 μB.", "The remaining notes are on the crystal's structure and ground state.", "The magnetic order is undecided, since the lowest states are too close to rank with confidence.", "The crystal comes out as a metal with its U, which suits insulators: a U favours moments, and an order of charges or orbitals that would open a gap can be missed.", "Spin–orbit coupling takes the ground state's density of states at the Fermi level from 0.27 to 0.33 per eV per atom."]}, "run_times": {"this_property": ["r²SCAN single point with force-theorem magnetic anisotropy, 2 runs (18 atoms, 216 k-points, spin-polarised): 79 s and 6.3 min (1,728-point k-mesh for the non-self-consistent bands) on 16 vCPUs (Intel Xeon).", "pymatgen, Ewald sums of magnetic dipoles: 1 s on 4 vCPUs (AMD EPYC).", "Together these used 2.0 vCPU-hours."]}}